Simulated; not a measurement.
{"series": "Atoms on a site of Mo, beside C on a site of Se, in monolayer MoSe₂", "what_changes": "what is put in", "about": "These values are gathered from the members' own records, and the series may have further members that aren't given here. A pair of members is compared in the methods that have both. The methods disagree on it if two put it in opposite orders, each by more than any stated margin, and it's otherwise too close to tell if one is within that margin. Signs are counted likewise. A percentage is null where the mean size is within the margin. Agreement between methods doesn't show that they're right.", "quantities": [{"quantity": "the neutral defect's formation energy, with every element from its own phase, in eV", "methods_and_checks": ["Plane-wave DFT, of single defects or pairs in free-standing monolayers, in cells of 72 to 252 sites at Γ, with no spin–orbit coupling. Each charge's lowest shape and spin was searched for, and charged cells are corrected to a lone defect. HSE06, r²SCAN+rVV10 and rev-vdW-DF2 are relaxed on their own lattices. The screened hybrid, whose exact exchange follows the sheet's screening, is a single point on HSE06's structure. X_Y is X on a site of Y, v a vacancy, ad an adatom and i an interstitial. The levels missed their lab check, by about 15% of the gap against 12 that were measured on substrates, and ordered those no better than chance. HSE06's type of doping was right in 24 of 26 cases. No formation energy was checked against a measurement."], "members": [{"member": "V_Mo–C_Se", "note": "Its reservoir is a metal that HSE06 suits poorly.", "HSE06": 3.31, "r²SCAN+rVV10": 3.23, "rev-vdW-DF2": 3.17}, {"member": "Nb_Mo–C_Se", "HSE06": 2.89, "r²SCAN+rVV10": 2.77, "rev-vdW-DF2": 2.74}, {"member": "Re_Mo–C_Se", "note": "Its reservoir is a metal that HSE06 suits poorly.", "HSE06": 4.33, "r²SCAN+rVV10": 4.28, "rev-vdW-DF2": 4.07}], "agreement": {"margin": 0.1, "all methods": {"on_each_member's_sign": {"agree": 3, "disagree": 0}, "on_each_pair's_order": {"agree": 3, "disagree": 0}}, "r²SCAN+rVV10 against HSE06": {"on_each_member's_sign": {"agree": 3, "disagree": 0}, "on_each_pair's_order": {"agree": 3, "disagree": 0}, "mean_difference": -0.0833, "mean_absolute_difference_as_percent_of_the_mean_size": 2.4, "mean_absolute_difference_in_changes_between_members_as_percent_of_their_mean_size": 4.9}, "rev-vdW-DF2 against HSE06": {"on_each_member's_sign": {"agree": 3, "disagree": 0}, "on_each_pair's_order": {"agree": 3, "disagree": 0}, "mean_difference": -0.183, "mean_absolute_difference_as_percent_of_the_mean_size": 5.2, "mean_absolute_difference_in_changes_between_members_as_percent_of_their_mean_size": 8.3}}}, {"quantity": "the (+1/0) level, in eV above the middle of each method's own gap", "methods_and_checks": ["Plane-wave DFT, of single defects or pairs in free-standing monolayers, in cells of 72 to 252 sites at Γ, with no spin–orbit coupling. Each charge's lowest shape and spin was searched for, and charged cells are corrected to a lone defect. HSE06, r²SCAN+rVV10 and rev-vdW-DF2 are relaxed on their own lattices. The screened hybrid, whose exact exchange follows the sheet's screening, is a single point on HSE06's structure. X_Y is X on a site of Y, v a vacancy, ad an adatom and i an interstitial. The levels missed their lab check, by about 15% of the gap against 12 that were measured on substrates, and ordered those no better than chance. HSE06's type of doping was right in 24 of 26 cases. No formation energy was checked against a measurement."], "members": [{"member": "V_Mo–C_Se", "note": "HSE06's gap is 1.98 eV.", "HSE06": -1.0, "screened hybrid": -0.97, "r²SCAN+rVV10": -0.94, "rev-vdW-DF2": -0.96}, {"member": "Nb_Mo–C_Se", "note": "HSE06's gap is 1.98 eV.", "HSE06": -0.96, "screened hybrid": -0.95, "r²SCAN+rVV10": -0.92, "rev-vdW-DF2": -0.91}, {"member": "Re_Mo–C_Se", "note": "HSE06's gap is 1.98 eV.", "HSE06": -0.46, "screened hybrid": -0.49, "r²SCAN+rVV10": -0.46, "rev-vdW-DF2": -0.45}], "agreement": {"margin": 0.1, "all methods": {"on_each_member's_sign": {"agree": 3, "disagree": 0}, "on_each_pair's_order": {"agree": 2, "disagree": 0, "too_close_to_tell": 1}}, "screened hybrid against HSE06": {"on_each_member's_sign": {"agree": 3, "disagree": 0}, "on_each_pair's_order": {"agree": 2, "disagree": 0, "too_close_to_tell": 1}, "mean_difference": 0.00333, "mean_absolute_difference_as_percent_of_the_mean_size": 2.9, "mean_absolute_difference_in_changes_between_members_as_percent_of_their_mean_size": 11.1}, "r²SCAN+rVV10 against HSE06": {"on_each_member's_sign": {"agree": 3, "disagree": 0}, "on_each_pair's_order": {"agree": 2, "disagree": 0, "too_close_to_tell": 1}, "mean_difference": 0.0333, "mean_absolute_difference_as_percent_of_the_mean_size": 4.1, "mean_absolute_difference_in_changes_between_members_as_percent_of_their_mean_size": 11.1}, "rev-vdW-DF2 against HSE06": {"on_each_member's_sign": {"agree": 3, "disagree": 0}, "on_each_pair's_order": {"agree": 2, "disagree": 0, "too_close_to_tell": 1}, "mean_difference": 0.0333, "mean_absolute_difference_as_percent_of_the_mean_size": 4.1, "mean_absolute_difference_in_changes_between_members_as_percent_of_their_mean_size": 7.4}}}, {"quantity": "the (0/-1) level, in eV above the middle of each method's own gap", "methods_and_checks": ["Plane-wave DFT, of single defects or pairs in free-standing monolayers, in cells of 72 to 252 sites at Γ, with no spin–orbit coupling. Each charge's lowest shape and spin was searched for, and charged cells are corrected to a lone defect. HSE06, r²SCAN+rVV10 and rev-vdW-DF2 are relaxed on their own lattices. The screened hybrid, whose exact exchange follows the sheet's screening, is a single point on HSE06's structure. X_Y is X on a site of Y, v a vacancy, ad an adatom and i an interstitial. The levels missed their lab check, by about 15% of the gap against 12 that were measured on substrates, and ordered those no better than chance. HSE06's type of doping was right in 24 of 26 cases. No formation energy was checked against a measurement."], "members": [{"member": "V_Mo–C_Se", "note": "HSE06's gap is 1.98 eV.", "HSE06": -0.11, "screened hybrid": -0.11, "r²SCAN+rVV10": -0.1, "rev-vdW-DF2": -0.17}, {"member": "Nb_Mo–C_Se", "note": "HSE06's gap is 1.98 eV.", "HSE06": -0.21, "screened hybrid": -0.2, "r²SCAN+rVV10": -0.17, "rev-vdW-DF2": -0.22}, {"member": "Re_Mo–C_Se", "note": "HSE06's gap is 1.98 eV.", "HSE06": 0.5, "screened hybrid": 0.51, "r²SCAN+rVV10": 0.48, "rev-vdW-DF2": 0.38}], "agreement": {"margin": 0.1, "all methods": {"on_each_member's_sign": {"agree": 2, "disagree": 0, "too_close_to_tell": 1}, "on_each_pair's_order": {"agree": 2, "disagree": 0, "too_close_to_tell": 1}}, "screened hybrid against HSE06": {"on_each_member's_sign": {"agree": 3, "disagree": 0}, "on_each_pair's_order": {"agree": 2, "disagree": 0, "too_close_to_tell": 1}, "mean_difference": 0.00667, "mean_absolute_difference_as_percent_of_the_mean_size": 2.4, "mean_absolute_difference_in_changes_between_members_as_percent_of_their_mean_size": 1.4}, "r²SCAN+rVV10 against HSE06": {"on_each_member's_sign": {"agree": 2, "disagree": 0, "too_close_to_tell": 1}, "on_each_pair's_order": {"agree": 2, "disagree": 0, "too_close_to_tell": 1}, "mean_difference": 0.01, "mean_absolute_difference_as_percent_of_the_mean_size": 8.5, "mean_absolute_difference_in_changes_between_members_as_percent_of_their_mean_size": 8.5}, "rev-vdW-DF2 against HSE06": {"on_each_member's_sign": {"agree": 3, "disagree": 0}, "on_each_pair's_order": {"agree": 2, "disagree": 0, "too_close_to_tell": 1}, "mean_difference": -0.0633, "mean_absolute_difference_as_percent_of_the_mean_size": 23.2, "mean_absolute_difference_in_changes_between_members_as_percent_of_their_mean_size": 15.5}}}]}